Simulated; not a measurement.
{"formula": "Mg3Rh3Ge", "space_group": "R-3m", "property": "Bader charges", "method": {"name": "r²SCAN, with Bader's analysis of the density", "program": "our DFT code", "known_error": "In our tests on over 100 crystals, our DFT code's and VASP's mean charges of an element differed by 0.01 e in the median, and by about 0.3 e at most, in perchlorates, where our DFT code's match a calculation with all the electrons."}, "notes": ["A Bader charge is not an oxidation state: in a salt it's usually smaller, and in an alloy it also counts how the atoms share the space.", "Our own script averages the atoms' charges, and gives any maximum of the density on a bond between two like atoms of a non-metal or metalloid to those atoms.", "Electrons between the atoms, as in an electride, count as an atom's unless the density has a maximum there."], "structure": {"cell": {"a": 8.457, "c": 5.41}, "sites": [["Mg", "9d", 0.5, 0, 0.5], ["Rh", "9e", 0.5, 0, 0], ["Ge", "3b", 0, 0, 0.5]], "relaxed_in": "r²SCAN", "starting_structure": "a calculated one from the Alexandria database"}, "values": {"mean_charges_e": {"Mg": 1.57, "Rh": -1.54, "Ge": -0.09}, "mean_basin_volumes_Å3": {"Mg": 5.7, "Rh": 25.4, "Ge": 18.4}}, "ground_state": {"method": "r²SCAN", "program": "our DFT code", "energy_above_hull_meV_per_atom": 22, "magnetic_order": "none"}, "run_times": {"this_property": ["Our DFT code, r²SCAN single point with Bader charges (7 atoms, 10×10×10 k-mesh): 18 s on 4 vCPUs (AMD EPYC)."]}}